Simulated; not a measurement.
{"material": "amorphous Si₅₂Ca₄₈ oxide", "family": "silicate glasses and oxynitrides", "design": {"base": "Si", "second": "Ca", "second_percent": 48, "third": null, "third_percent": 0, "fourth": null, "fourth_percent": 0, "nitrogen": 0}, "nominal_atomic_percent": {"Ca": 19.05, "O": 60.32, "Si": 20.63}, "method": "One cell of this glass, which learned potentials quenched from the melt and DFT then relaxed. One cell's values scatter about the glass's. Springs kept the hot anions from pairing. So fast a quench leaves more disorder than a real glass has, and the composition may really crystallise or unmix. VASP then calculated the cells in r²SCAN+rVV10 at one k-point, without spin. A cell counts as relaxed if no force is over 0.15 eV/Å. A learned potential proposes how the ions follow a strain or a field, and directions in which it slides are pinned. That can leave one cell's modulus a fifth too high. The moduli are Voigt's averages, an upper bound. Neighbours are counted within 1.32 times the cation's usual distance to its three nearest anions, and their means are over the cations. The mean bond length averages each kind of bond's median. The formation energy is from the elements' crystals and molecules, whose runs had their own cutoff and k-meshes, with no correction. The electrons' responses are plain r²SCAN's. The spectrum is of independent electrons on a finer mesh, with the empty bands raised by HSE06's shift. Tauc's line is fitted where α is 30,000 to 200,000 per cm, and no gap is given where it ends well below the cells' lowest transitions. The index is at 633 nm, from ε∞ in a finite field, with that spectrum's dispersion.", "check_against_measurements": {"summary": "Against measurements on dense films and bulk glasses of oxides and oxynitrides, this method's mean error, and its root-mean-square error in a change, were: density 1% low and 5% (45 cases); Young's modulus 18% low and 21% (29 cases); index 1% high and 3% (34 cases); dielectric constant κ 3% low and 37% (76 cases); Tauc gap 13% low and 23% (31 cases, and 1 with no value). Over amorphous materials of all sorts, they were 1% high and 2% for 50 bond lengths, and 1% high and 13% for 53 coordination numbers. No formation energy or thermal conductivity was compared.", "properties": {"density": {"bar": "met", "least_change_taken_as_resolved": "12%"}, "Young's modulus": {"bar": "missed, with an error in a change of 21% (23% among films), against a bar of 11% and 64% for predicting no change", "least_change_taken_as_resolved": "26%"}, "refractive index": {"bar": "missed, with an error in a change of 4.1% among films, against a bar of 3.5% and 19% for predicting no change", "least_change_taken_as_resolved": "7%"}, "dielectric constant κ": {"bar": "missed, with an error in a change of 37% (45% among films), against a bar of 15% and 90% for predicting no change", "least_change_taken_as_resolved": "57%"}, "Tauc gap": {"bar": "missed, with an error in a change of 23%, against a bar of 9% and 39% for predicting no change", "least_change_taken_as_resolved": "26%"}, "mean bond length": {"bar": "missed, with an error in a change of 2.7% among films, against a bar of 2% and 22% for predicting no change", "least_change_taken_as_resolved": "4%"}, "mean coordination number": {"bar": "missed, with an error in a change of 13% (15% among films), against a bar of 10% and 69% for predicting no change", "least_change_taken_as_resolved": "17%"}}}, "atoms_in_the_cell": {"Ca": 19, "O": 59, "Si": 20}, "density_g_per_cm3": 2.857, "youngs_modulus_gpa": 76.599, "mean_coordination": 5.051, "mean_bond_length_angstrom": 2.075, "formation_energy_ev_per_atom": -3.193, "static_dielectric_constant": 8.071, "refractive_index": 1.649, "tauc_gap_ev": 6.278, "bulk_modulus_gpa": 66.676, "shear_modulus_gpa": 29.269, "electronic_dielectric_constant": 2.676, "hse06_gap_between_levels_at_gamma_ev": 5.616, "failures": [], "structure_from_the_learned_potential": {"cubic_cell_side_angstrom": 10.991, "positions_angstrom": {"Ca": [[4.101, 3.502, 2.181], [7.462, 7.701, 5.609], [1.354, 9.257, 1.049], [0.871, 3.161, 0.414], [4.42, 5.09, 6.289], [3.681, 8.291, 3.256], [10.19, 2.803, 8.52], [2.197, 7.774, 6.846], [6.77, 3.928, 10.438], [3.909, 6.205, 10.512], [9.562, 8.765, 2.927], [9.282, 10.876, 10.393], [10.28, 8.613, 7.699], [6.348, 8.537, 0.241], [5.733, 1.958, 4.854], [2.305, 1.701, 6.2], [9.245, 0.436, 5.962], [9.191, 3.887, 2.926], [9.616, 6.612, 10.672]], "O": [[8.163, 7.535, 1.319], [0.403, 6.966, 0.909], [8.408, 8.597, 9.545], [4.609, 8.253, 9.805], [8.376, 4.955, 1.008], [10.034, 4.649, 5.122], [2.649, 1.624, 1.356], [0.895, 8.947, 3.345], [10.326, 10.655, 1.407], [3.122, 10.278, 2.261], [3.781, 1.754, 3.584], [0.761, 6.93, 8.54], [2.882, 7.338, 1.42], [0.045, 9.854, 9.427], [2.125, 10.851, 10.445], [0.205, 9.788, 5.842], [9.228, 6.87, 4.075], [6.122, 6.161, 0.367], [2.354, 4.845, 0.984], [8.261, 9.554, 7.053], [5.266, 9.542, 4.785], [4.89, 4.175, 4.168], [2.291, 4.809, 9.159], [4.256, 0.612, 6.098], [8.017, 3.508, 8.542], [3.094, 6.531, 4.969], [9.297, 6.839, 6.701], [1.639, 4.232, 5.169], [7.37, 3.543, 4.061], [6.651, 5.834, 2.913], [0.086, 1.441, 10.057], [0.361, 4.528, 7.413], [9.719, 0.372, 3.83], [6.974, 0.179, 0.349], [4.152, 9.184, 7.254], [1.497, 0.623, 7.916], [0.606, 6.651, 5.469], [6.372, 0.419, 3.015], [6.414, 10.191, 9.066], [7.189, 1.735, 6.538], [5.68, 8.916, 2.318], [6.392, 7.956, 7.827], [4.706, 4.23, 9.719], [10.787, 4.72, 9.889], [4.569, 0.446, 10.651], [10.904, 2.332, 6.167], [6.011, 2.499, 1.28], [2.718, 9.487, 5.211], [1.283, 5.785, 3.078], [6.3, 1.794, 9.195], [1.593, 0.488, 4.011], [7.721, 9.363, 4.059], [6.429, 5.726, 5.52], [2.86, 2.381, 9.956], [3.985, 6.704, 7.815], [10.805, 2.338, 2.212], [3.549, 3.262, 7.431], [8.765, 1.023, 8.46], [8.478, 1.603, 1.813]], "Si": [[1.726, 5.803, 4.605], [0.795, 5.349, 8.775], [9.954, 6.311, 5.36], [4.798, 8.018, 8.246], [1.171, 9.946, 4.564], [9.971, 0.947, 2.375], [7.453, 9.118, 8.349], [2.811, 0.722, 2.865], [7.541, 2.038, 8.058], [4.142, 10.066, 5.876], [7.333, 6.136, 1.47], [0.922, 0.22, 9.319], [1.697, 6.232, 1.547], [3.109, 1.057, 10.862], [6.025, 0.447, 10.002], [6.905, 1.246, 1.687], [0.211, 3.86, 5.934], [6.402, 4.822, 4.19], [3.437, 3.61, 8.98], [6.321, 9.791, 3.477]]}}, "structure_relaxed_by_dft": {"cubic_cell_side_angstrom": 10.963, "positions_angstrom": {"Ca": [[4.067, 3.504, 2.163], [7.42, 7.686, 5.59], [1.358, 9.219, 1.04], [0.889, 3.136, 0.387], [4.384, 5.086, 6.274], [3.679, 8.274, 3.245], [10.115, 2.842, 8.514], [2.178, 7.796, 6.818], [6.754, 3.961, 10.415], [3.894, 6.205, 10.495], [9.557, 8.696, 2.909], [9.29, 10.841, 10.352], [10.241, 8.561, 7.669], [6.337, 8.55, 0.232], [5.731, 1.981, 4.818], [2.34, 1.694, 6.183], [9.227, 0.425, 5.96], [9.202, 3.903, 2.919], [9.577, 6.621, 10.638]], "O": [[8.146, 7.549, 1.32], [0.382, 6.956, 0.915], [8.388, 8.577, 9.526], [4.582, 8.247, 9.79], [8.343, 4.961, 1.029], [9.997, 4.586, 5.143], [2.617, 1.616, 1.356], [0.912, 8.901, 3.336], [10.31, 10.632, 1.403], [3.112, 10.256, 2.253], [3.767, 1.76, 3.574], [0.773, 6.921, 8.528], [2.865, 7.31, 1.433], [0.045, 9.811, 9.367], [2.126, 10.79, 10.424], [0.198, 9.723, 5.826], [9.184, 6.795, 4.065], [6.107, 6.177, 0.357], [2.334, 4.825, 0.982], [8.228, 9.517, 7.022], [5.276, 9.501, 4.772], [4.86, 4.185, 4.145], [2.279, 4.779, 9.166], [4.296, 0.628, 6.069], [7.959, 3.524, 8.514], [3.069, 6.531, 4.956], [9.232, 6.78, 6.707], [1.637, 4.206, 5.161], [7.353, 3.575, 4.015], [6.589, 5.89, 2.913], [0.142, 1.431, 9.932], [0.37, 4.517, 7.411], [9.702, 0.399, 3.838], [6.99, 0.209, 0.337], [4.154, 9.161, 7.225], [1.644, 0.474, 7.85], [0.577, 6.609, 5.472], [6.375, 0.425, 3.002], [6.394, 10.163, 9.046], [7.175, 1.74, 6.496], [5.66, 8.908, 2.295], [6.369, 7.913, 7.821], [4.696, 4.231, 9.718], [10.738, 4.721, 9.878], [4.572, 0.417, 10.667], [10.909, 2.289, 6.225], [5.996, 2.514, 1.277], [2.726, 9.487, 5.191], [1.242, 5.75, 3.075], [6.233, 1.798, 9.146], [1.57, 0.489, 4.0], [7.728, 9.322, 4.024], [6.39, 5.724, 5.519], [2.876, 2.354, 9.935], [3.938, 6.689, 7.805], [10.808, 2.34, 2.197], [3.538, 3.258, 7.415], [8.708, 1.036, 8.462], [8.476, 1.629, 1.812]], "Si": [[1.705, 5.782, 4.598], [0.796, 5.339, 8.773], [9.9, 6.249, 5.369], [4.771, 7.997, 8.23], [1.171, 9.914, 4.554], [9.958, 0.955, 2.375], [7.425, 9.086, 8.328], [2.788, 0.729, 2.858], [7.488, 2.047, 8.027], [4.156, 10.053, 5.856], [7.306, 6.154, 1.479], [0.972, 0.173, 9.241], [1.672, 6.208, 1.552], [3.106, 1.028, 10.846], [6.008, 0.454, 9.976], [6.904, 1.264, 1.678], [0.223, 3.819, 5.948], [6.37, 4.842, 4.167], [3.437, 3.595, 8.972], [6.322, 9.767, 3.458]]}}, "run_times": ["melt and quench on the learned potential PET-MAD-S 1.6 (with VASP's single points, to correct its pressure), 4 runs (101 atoms): 5,262 to 8,154 s each on 4 vCPUs (AMD EPYC).", "r²SCAN+rVV10 relaxation in VASP, 6 runs (98 to 101 atoms): 262 to 722 s each on 16 vCPUs (AMD EPYC, Intel Xeon).", "r²SCAN response to a field in VASP, 4 runs (98 to 101 atoms): 833 to 2,798 s each on 16 vCPUs (AMD EPYC, Intel Xeon).", "r²SCAN+rVV10 force constants in VASP, 4 runs (98 to 101 atoms): 438 to 782 s each on 16 vCPUs (AMD EPYC, Intel Xeon).", "r²SCAN+rVV10 elastic constants in VASP, 6 runs (98 to 101 atoms): 718 to 1,155 s each on 16 vCPUs (AMD EPYC, Intel Xeon).", "HSE06 levels in VASP, 4 runs (98 to 101 atoms): 130 to 306 s each on 16 vCPUs (AMD EPYC, Intel Xeon).", "r²SCAN optical spectrum in VASP, 4 runs (98 to 101 atoms): 481 to 603 s each on 16 vCPUs (AMD EPYC, Intel Xeon).", "melt and quench on the learned potential PET-MAD-S 1.6, 2 runs (98 atoms): 3,573 to 4,563 s each on 4 vCPUs (AMD EPYC, Intel Xeon)."]}